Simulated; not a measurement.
{"formula": "PbO", "space_group": "I4/m", "property": "band gap under pressure", "method": {"name": "r²SCAN+rVV10, from cells of slightly less and more volume with the shape and atoms relaxed, at 0 K", "program": "our DFT code", "known_error": "In our tests of r²SCAN on nine mostly stiff crystals without moments, the gap's dE/d ln V was on average 1.0 eV from the measured one and its dE/dP 7 meV per GPa, though a soft crystal's error per GPa can be many times that."}, "notes": ["Its molecules, chains or layers are only weakly bound to one another, so the modulus, and any slope per GPa, is rough.", "The slopes leave out spin–orbit coupling, which can change them.", "The remaining notes are on the crystal's structure and ground state.", "The gap in r²SCAN+rVV10 is typically 20 to 30% too narrow, by our tests."], "caution": "The crystal's structure or ground state is in some doubt; see the notes after the results.", "values": {"gap_slope_with_pressure_meV_per_GPa": -138, "gap_slope_with_log_volume_eV": 2.77, "least_direct_gap_slope_with_log_volume_eV": 3.79, "hydrostatic_bulk_modulus_GPa": 20.0}, "measured": ["Measured on PbO (massicot, Pbcm): bulk modulus 22.7 GPa (single crystal, isothermal, single-crystal XRD compression).", "Measured on PbO (phase not stated): bulk modulus 23.1 GPa.", "Measured on PbO (massicot, Pbcm): bulk modulus 23 GPa (isothermal)."], "structure": {"cell": {"a": 10.194, "c": 3.454}, "sites": [["Pb", "8h", 0.066, 0.2575, 0], ["O", "8h", 0.1295, 0.6437, 0]], "relaxed_in": "r²SCAN+rVV10", "starting_structure": "a calculated one from the Alexandria database"}, "ground_state": {"method": "r²SCAN+rVV10", "program": "our DFT code", "energy_above_hull_meV_per_atom": 124, "band_gap_eV": 1.61, "band_gap_with_spin_orbit_eV": 1.56, "magnetic_order": "none"}, "repeats": [{"of": "a calculation under pressure", "report": ["This is VASP's calculation of the response to pressure, in r²SCAN+rVV10, after the crystal was relaxed again.", "Under pressure: with 2% less and more volume (steps of 0.02 in ln V), and the shape and atoms relaxed, the pressure changes by +0.44 and −0.36 GPa, which is a bulk modulus of 19.9 GPa.", "The r²SCAN+rVV10 gap changes by −55 meV when squeezed and by +56 meV when stretched, so dE/d ln V is 2.77 eV and dE/dP is −139.4 meV per GPa.", "The least direct gap changes by −76 meV when squeezed and by +76 meV when stretched, so its dE/d ln V is 3.79 eV and its dE/dP is −190.6 meV per GPa.", "To allow for noise, this repeat takes a kink 1.5 times as large as a first run would. It may leave a strained cell's shape less fully relaxed, and doesn't refine its search for the band edges."], "run_times": {"this_calculation": ["The learned potential PET-OMat, finite-difference Hessian to precondition DFT's relaxation, 4 runs (8 atoms): 10 to 13 s each on 4 vCPUs, summing to 45 s."]}}], "notes_on_the_results": {"notes": ["With 2% less and more volume (steps of 0.02 in ln V), and the shape and atoms relaxed, the pressure changes by +0.45 and −0.36 GPa, which is a bulk modulus of 20.0 GPa. Each 1% of volume changes a by 0.42% and c by 0.16%.", "The r²SCAN+rVV10 gap changes by −55 meV when squeezed and by +56 meV when stretched, so dE/d ln V is 2.77 eV and dE/dP is −138.3 meV per GPa.", "The least direct gap changes by −76 meV when squeezed and by +75 meV when stretched, so its dE/d ln V is 3.79 eV and its dE/dP is −189.1 meV per GPa.", "The remaining notes are on the crystal's structure and ground state.", "The crystal lies 124 meV per atom above another structure of this formula, a measured one (COD 9012701) in space group P4/nmm."]}, "run_times": {"this_property": ["Our DFT code, r²SCAN+rVV10 relaxation in a fixed cell, 5 runs (8 atoms, 324 k-points): from 7 s to 24 s (both of those: 1 step) on 16 vCPUs (Intel Xeon), summing to 72 s.", "Our DFT code, r²SCAN+rVV10 single point with band energies, 3 runs (8 atoms, 81 k-points, bands at 24 k-points): 8 to 13 s each on 4 vCPUs (Intel Xeon), summing to 34 s.", "Together these used 21 vCPU-minutes."]}}